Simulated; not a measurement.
{"formula": "La2AuSi2", "space_group": "C2/m", "property": "relaxed structure and formation energy", "method": {"name": "r²SCAN", "program": "our DFT code", "known_error": "On alloys and other crystals with few anions or none in our tests, it missed measured formation enthalpies by 0.05 eV per atom and volumes by 1.5% on average. Its competing phases and elements may have used any of our builds. Put on one zero, their energies agreed within 0.13 meV per atom in nine of ten, but about one magnetic run in fifty ended in another state."}, "notes": ["A learned potential took the relaxation's first steps, and DFT finished it. No distortion of lower symmetry was looked for, except any that an order of spins or orbitals brings, so the crystal may be unstable against one.", "The values with spin–orbit coupling rest on a further run, with no atom moved and the spins started along c. All the others leave it out. In our tests on six compounds, our DFT code and VASP differed by 0.01 eV per atom on average in the coupling's effect on the formation energy.", "The hull is built from a list of measured and predicted phases of these elements, in the same method. Most of those were relaxed by a learned potential and then loosely by DFT, which in a few left the potential's cell as it was.", "In our tests the cohesive energies of 22 transition metals missed by 0.4 eV per atom on average, and a compound carries its elements' errors in proportion.", "The states at the Fermi level are averaged over about 0.1 eV.", "A label such as La1 counts that element's sites, in the structure's order.", "The formation energy is relative to double hcp La, fcc Au and diamond Si.", "Our list of phases has no other structure of this formula, so none was compared.", "r²SCAN can give a metal moments that are too large, or that the real one lacks, and can choose the wrong order."], "values": {"formation_energy_eV_per_atom": -0.858, "energy_above_hull_meV_per_atom": 29, "cohesive_energy_eV_per_atom": 4.98, "band_gap_eV": 0.0, "states_at_fermi_level_per_eV_per_atom": 0.47, "unenhanced_sommerfeld_coefficient_mJ_per_K2_per_mol_of_atoms": 1.1, "density_g_per_cm3": 7.22, "volume_Å3_per_atom": 24.41, "magnetic_order": "antiferromagnetic", "kind_of_order_is_decided_in_this_method": true, "net_moment_μB_per_formula_unit": 0.0, "formation_energy_with_spin_orbit_eV_per_atom": -0.876, "band_gap_with_spin_orbit_eV": 0.0, "states_at_fermi_level_with_spin_orbit_per_eV_per_atom": 0.49, "dimensions_of_bonding": 3, "is_polar": false, "nearest_neighbours_Å": {"Si–Si": 2.36, "Au–Si": 2.51, "La–Si": 3.13, "La–Au": 3.21}, "neighbours": {"La1": "6 Si at 3.13 to 3.34 Å, 2 Au at 3.21 Å and 3 La (2 at 3.59 and 1 at 3.88 Å)", "La2": "4 Au at 3.28 Å and 7 Si at 3.29 to 3.35 Å", "Au": "3 Si (2 at 2.51 and 1 at 2.59 Å) and 6 La (2 at 3.21 and 4 at 3.28 Å)", "Si1": "1 Si at 2.36 Å, 2 Au at 2.51 Å and 6 La at 3.15 to 3.35 Å", "Si2": "1 Si at 2.46 Å, 1 Au at 2.59 Å (Si–Si–Au 112°) and 7 La at 3.13 to 3.34 Å"}, "lowest_mixture_of_other_formulas": [{"formula": "LaAuSi", "space_group": "P6_3/mmc", "share_of_atoms": 0.6, "formation_energy_eV_per_atom": -0.94, "structure_is_by_analogy": true}, {"formula": "LaSi", "space_group": "Cmcm", "share_of_atoms": 0.4, "formation_energy_eV_per_atom": -0.809, "structure_is_from": "the Materials Project"}], "energy_above_that_mixture_meV_per_atom": 29}, "structure": {"cell": {"a": 11.387, "b": 4.38, "c": 11.067, "beta": 117.84}, "sites": [["La", "4i", 0.1109, 0, 0.4097], ["La", "4i", 0.2858, 0, 0.8479], ["Au", "4i", 0.4411, 0, 0.1831], ["Si", "4i", 0.0312, 0, 0.9121], ["Si", "4i", 0.3959, 0, 0.3915]], "relaxed_in": "r²SCAN", "before_relaxation": {"source": "a calculated one from the Alexandria database", "space_group": "C2/m", "cell": {"a": 11.288, "b": 4.405, "c": 11.108, "beta": 118.43}, "sites": [["La", "4i", 0.1097, 0, 0.4104], ["La", "4i", 0.2858, 0, 0.8484], ["Au", "4i", 0.4407, 0, 0.184], ["Si", "4i", 0.0308, 0, 0.912], ["Si", "4i", 0.392, 0, 0.3916]]}}, "notes_on_the_results": {"notes": ["The relaxed crystal is itself among the listed phases, one from Alexandria."]}, "run_times": {"relaxation_and_ground_state": ["The learned potential PET-MAD, first guess at the structure, which DFT may not use (10 atoms): 14 s on 4 vCPUs (Intel Xeon).", "Our DFT code, r²SCAN single point, 2 runs (10 atoms): 15 s (128 k-points, light settings) and 24 s (40 k-points, spin-polarised) on 4 vCPUs (AMD EPYC).", "Our DFT code, r²SCAN single point, 8 runs (spin-polarised): from 12 s (10 atoms, 128 k-points, light settings) to 36 s (10 atoms, 450 k-points) on 16 vCPUs (AMD EPYC), summing to 3.2 min.", "Our DFT code, r²SCAN relaxation (10 atoms, 196 k-points, spin-polarised, 9 steps): 73 s on 16 vCPUs (AMD EPYC).", "Our DFT code, r²SCAN single point, 11 runs (spin-polarised): from 12 s (10 atoms, 192 k-points, light settings) to 87 s (20 atoms, 240 k-points) on 16 vCPUs (AMD EPYC), summing to 6.4 min.", "Our DFT code, r²SCAN relaxation (20 atoms, 80 k-points, spin-polarised, 5 steps): 52 s on 16 vCPUs (AMD EPYC).", "Our DFT code, r²SCAN single point with band energies (20 atoms, 240 k-points, bands at 280 k-points, spin-polarised): 2.9 min on 16 vCPUs (AMD EPYC).", "Our DFT code, r²SCAN single point with density of states (20 atoms, 48 k-points, 384-point k-mesh for the density of states, spin-polarised): 53 s on 16 vCPUs (AMD EPYC).", "Our DFT code, r²SCAN+SOC single point with density of states (20 atoms, 48 k-points, 384-point k-mesh for the density of states): 5.8 min on 16 vCPUs (AMD EPYC).", "Together these used 5.7 vCPU-hours."]}}